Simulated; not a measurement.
{"formula": "Ag2HgGeTe3Se", "space_group": "Cm", "property": "phonon spectrum", "method": {"name": "harmonic phonons by finite displacements in r²SCAN+rVV10", "program": "The DFT code for the forces and phonopy 4.13 for the dynamical matrices, with our own scripts for the force constants, their interpolation and the sums", "known_error": "In our tests of r²SCAN on insulators without moments, the highest optical frequency at Γ, without any longitudinal shift, was typically 1.3% from the measured one (91 crystals) and the entropy at 298 K 1.2% (62), with nine in ten within about 6 and 4%, but one soft polar mode was 30% too low. Those tests had phonopy's usual interpolation, and not this one, which hasn't been tested against measurement. It's least sure for the softest sound waves, which it can make too stiff or too soft, and so for the displacements, above all in layers, chains or molecules."}, "notes": ["The force constants are from frozen waves at 6 distinct wavevectors, on a superlattice that is at least 12 Å across. The softest waves were calculated again with more k-points.", "The band gap in r²SCAN+rVV10 is too small for Born charges, so the LO–TO splitting is left out near Γ, and the top of each band of modes may be too low. So may the highest frequency, and any gap between the bands may be too wide or not be real.", "The sums over the modes are given whether or not the crystal survives to each temperature, and leave out anharmonicity and thermal expansion.", "An instability between the calculated wavevectors could be missed, as could a weak one to a uniform strain.", "The Debye temperature is that of a Debye spectrum with the same mean frequency, and can lie far from the usual one, which rests on the sound waves.", "Wavevectors q are in the reciprocal axes of the conventional cell. After ≡ comes the shortest equivalent one.", "The values leave out spin–orbit coupling.", "The remaining notes are on the crystal's structure and ground state.", "The ground state's two gaps alone don't show whether spin–orbit coupling has inverted the bands.", "r²SCAN+rVV10 puts Cu's and Ag's filled d levels too high, so such a compound's gap is typically 0.6 to 1.1 eV too narrow, and can close.", "With spin–orbit coupling a gap in r²SCAN+rVV10 is usually too narrow, unless the bands are inverted, so it needn't be nearer the real one than the gap without."], "caution": "Some of these results are doubtful; see the notes after them.", "values": {"has_imaginary_modes": false, "highest_frequency_cm-1": 265, "optical_frequencies_at_gamma_cm-1": [17, 23, 34, 40, 54, 54, 88, 97, 99, 125, 125, 132, 134, 137, 141, 148, 160, 175, 207, 210, 259], "frequencies_at_zone_boundary_cm-1": {"q = (0, 0, 1/2)": [12, 21, 22, 26, 31, 33, 48, 50, 73, 79, 92, 105, 122, 127, 131, 134, 137, 142, 149, 162, 172, 211, 215, 263], "q = (1, 0, 0) ≡ (0, 1, 0)": [17, 22, 24, 27, 30, 34, 46, 50, 73, 88, 89, 103, 119, 123, 131, 133, 140, 144, 150, 162, 172, 209, 215, 265], "q = (1/2, 1/2, 1/2)": [19, 24, 28, 31, 32, 42, 51, 54, 73, 82, 95, 100, 118, 125, 129, 130, 140, 146, 147, 161, 174, 207, 213, 260], "q = (1/2, 1/2, 0)": [20, 22, 26, 31, 32, 43, 52, 55, 68, 85, 94, 97, 116, 124, 132, 137, 137, 144, 148, 163, 173, 209, 215, 259], "q = (1, 0, 1/2)": [20, 22, 24, 24, 28, 37, 43, 47, 73, 91, 99, 100, 117, 124, 131, 134, 137, 138, 152, 167, 171, 212, 213, 262]}, "dispersion_cm-1": {"(ζ, 0, 0)": {"ζ = 0": [0, 0, 0, 17, 23, 34, 40, 54, 55, 88, 97, 99, 125, 125, 132, 134, 137, 141, 148, 160, 175, 207, 210, 259], "ζ = 1/4*": [14, 15, 18, 24, 31, 33, 41, 54, 55, 89, 97, 98, 123, 128, 132, 132, 138, 141, 149, 161, 174, 209, 211, 259], "ζ = 1/2*": [17, 22, 23, 27, 28, 40, 51, 52, 63, 90, 93, 97, 121, 127, 131, 136, 138, 141, 150, 163, 173, 211, 213, 260], "ζ = 3/4*": [17, 24, 24, 27, 29, 40, 46, 50, 71, 88, 92, 99, 122, 123, 131, 133, 139, 143, 150, 163, 172, 210, 214, 263], "ζ = 1": [17, 22, 24, 27, 30, 34, 46, 50, 73, 88, 89, 103, 119, 123, 131, 133, 140, 144, 150, 162, 172, 209, 215, 265]}, "(0, ζ, 0)": {"ζ = 0": [0, 0, 0, 17, 23, 34, 40, 54, 55, 88, 97, 99, 125, 125, 132, 134, 137, 141, 148, 160, 175, 207, 210, 259], "ζ = 1/4*": [13, 13, 19, 23, 29, 36, 42, 51, 58, 85, 96, 100, 123, 126, 129, 133, 139, 144, 148, 159, 175, 208, 210, 259], "ζ = 1/2*": [20, 22, 24, 29, 32, 42, 47, 55, 60, 81, 93, 103, 120, 126, 128, 131, 140, 147, 149, 160, 174, 210, 211, 260], "ζ = 3/4*": [21, 23, 26, 29, 31, 36, 45, 54, 69, 84, 90, 103, 119, 124, 128, 133, 139, 147, 150, 161, 173, 210, 213, 263], "ζ = 1": [17, 22, 24, 27, 30, 34, 46, 50, 73, 88, 89, 103, 119, 123, 131, 133, 140, 144, 150, 162, 172, 209, 215, 265]}, "(0, 0, ζ)": {"ζ = 0": [0, 0, 0, 17, 23, 34, 40, 54, 55, 88, 97, 99, 125, 125, 132, 134, 137, 141, 148, 160, 175, 207, 210, 259], "ζ = 1/8*": [9, 10, 16, 18, 25, 32, 41, 54, 54, 88, 98, 98, 125, 126, 132, 133, 137, 141, 149, 160, 175, 207, 211, 259], "ζ = 1/4*": [15, 19, 20, 22, 28, 32, 47, 52, 53, 88, 96, 101, 124, 127, 132, 133, 137, 141, 149, 161, 174, 209, 212, 260], "ζ = 3/8*": [15, 21, 21, 25, 29, 33, 49, 51, 62, 86, 92, 103, 123, 127, 131, 134, 137, 141, 149, 161, 173, 211, 214, 262], "ζ = 1/2": [12, 21, 22, 26, 31, 33, 48, 50, 73, 79, 92, 105, 122, 127, 131, 134, 137, 142, 149, 162, 172, 211, 215, 263]}}, "density_of_states": {"bin_width_cm-1": 20, "percent_of_modes": [4, 19, 11, 3, 11, 5, 18, 8, 8, 0, 8, 0, 1, 3]}, "mean_frequency_cm-1": 107, "mean_frequency_by_element_cm-1": {"Ag": 79, "Hg": 54, "Ge": 178, "Te": 108, "Se": 141}, "debye_temperature_of_the_mean_frequency_K": 205, "widest_gap_cm-1": 43, "branch_groups": [{"branches": 12, "range_cm-1": [0, 105], "kinetic_energy_percent": {"Ag": 36, "Te": 29, "Hg": 21}}, {"branches": 7, "range_cm-1": [116, 152], "kinetic_energy_percent": {"Te": 67, "Ag": 15}}, {"branches": 2, "range_cm-1": [159, 175], "kinetic_energy_percent": {"Se": 54, "Ag": 32, "Te": 12}}, {"branches": 2, "range_cm-1": [207, 215], "kinetic_energy_percent": {"Ge": 71, "Te": 27}}, {"branches": 1, "range_cm-1": [258, 265], "kinetic_energy_percent": {"Ge": 62, "Se": 35}}], "zero_point_energy_meV_per_atom": 19.9, "vibrational_free_energy_meV_per_atom": {"50 K": 17, "100 K": 8, "200 K": -25, "298 K": -70, "600 K": -250, "1000 K": -550}, "vibrational_entropy_J_per_K_mol_atoms": {"50 K": 12.0, "100 K": 23.5, "200 K": 38.7, "298 K": 48.2, "600 K": 65.4, "1000 K": 78.1}, "isochoric_heat_capacity_J_per_K_mol_atoms": {"50 K": 13.2, "100 K": 19.9, "200 K": 23.4, "298 K": 24.2, "600 K": 24.8, "1000 K": 24.9}, "isochoric_specific_heat_at_298_K_J_per_g_K": 0.204, "mean_on_site_force_constant_N_per_m": {"Ag": 56, "Hg": 56, "Ge": 159, "Te": 109, "Se": 112}, "rms_displacement_along_one_axis_at_298_K_Å": {"Ag": 0.21, "Hg": 0.202, "Ge": 0.122, "Te": 0.151, "Se": 0.143}, "rms_displacement_along_one_axis_at_0_K_Å": {"Ag": 0.057, "Hg": 0.05, "Ge": 0.045, "Te": 0.044, "Se": 0.048}, "rms_displacement_by_axis_at_298_K_Å": {"Ag": {"a": 0.196, "b": 0.216, "c": 0.215}, "Hg": {"a": 0.22, "b": 0.174, "c": 0.185}, "Ge": {"a": 0.124, "b": 0.12, "c": 0.12}, "Te": {"a": 0.157, "b": 0.152, "c": 0.147}, "Se": {"a": 0.12, "b": 0.157, "c": 0.134}}}, "structure": {"cell": {"a": 8.814, "b": 8.83, "c": 7.515, "beta": 125.11}, "sites": [["Ag", "4b", 0, 0.2282, 0], ["Hg", "2a", 0.5667, 0, 0.4969], ["Ge", "2a", 0.0344, 0, 0.4705], ["Te", "2a", 0.6693, 0, 0.2061], ["Te", "4b", 0.1261, 0.2315, 0.7309], ["Se", "2a", 0.1574, 0, 0.2616]], "relaxed_in": "r²SCAN+rVV10", "starting_structure": "a calculated one from the Open Quantum Materials Database"}, "ground_state": {"method": "r²SCAN+rVV10", "program": "dft", "energy_above_hull_meV_per_atom": 27, "magnetic_order": "none"}, "notes_on_the_results": {"notes": ["For the interpolation, each force constant is shared among its pair's periodic images, with weights that fall as the seventh power of their distance, and the shares are then adjusted to meet Born and Huang's conditions of rotational invariance and zero stress. That leaves the modes at the superlattice's own wavevectors as they were calculated.", "With so small a gap the electrons are smeared by 0.15 eV, as a metal's are, which can put some of them across it.", "The zone's boundary is listed only where a wave doubles the cell. The softest mode there has 66% of its kinetic energy on Ag and 32% on Te. Ag moves furthest.", "The dispersion's lines are in the reciprocal axes of the conventional cell, and run from Γ up to the wave that doubles the primitive cell. A point with * is interpolated, which is least sure for the lowest branches, and can make a real mode imaginary, or an imaginary one real. Without the LO–TO splitting, its longitudinal modes may be too low at ζ = 0, and any interpolated point is less sure.", "The remaining notes are on the crystal's structure and ground state.", "The crystal's relaxation moved far from the starting structure."]}, "run_times": {"this_property": ["r²SCAN+rVV10 single point, 164 runs: from 29 s (8 atoms, 480 k-points) to 4.6 min (16 atoms, 480 k-points) on 16 vCPUs, summing to 4.4 h.", "phonopy, phonon spectrum and thermal properties from given force constants (8 atoms): 2 s on 4 vCPUs (AMD EPYC).", "phonopy, phonon spectrum and thermal properties from given force constants (8 atoms): 1 s on 1 vCPU (Intel Xeon).", "phonopy, phonon density of states from given force constants (8 atoms): 1 s on 1 vCPU (Intel Xeon).", "phonopy, phonon dispersion from given force constants (8 atoms): 1 s on 1 vCPU (Intel Xeon).", "Together these used 71 vCPU-hours."]}}